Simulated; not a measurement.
{"formula": "Ge2SeS", "space_group": "Pmc2_1", "property": "self-trapping of a carrier as a small polaron", "of": {"carrier": "hole"}, "method": {"name": "r²SCAN+rVV10 supercell at one k-point, searched from several distortions in PBEsol, with the carrier's self-interaction avoided by taking its energy from an orbital of the distorted, neutral cell and its forces from a run with a twentieth of it", "program": "VASP 6.6.1, with our DFT code for the permittivities", "known_error": "In 34 cases in oxides and halides, of which only three were free holes, it agreed with measurement on whether a carrier traps itself."}, "notes": ["A starting distortion around a single atom was calculated for Se, Ge and S.", "The remaining notes are on the crystal's structure and ground state.", "The gap in r²SCAN+rVV10 is typically 20 to 30% too narrow, by our tests."], "values": {"trapping_energy_eV": 0.0}, "structure": {"cell": {"a": 3.703, "b": 4.499, "c": 10.748}, "sites": [["Ge", "2a", 0, 0.1086, 0], ["Ge", "2b", 0.5, 0.3558, 0.2485], ["Se", "2a", 0, 0.2617, 0.7685], ["S", "2b", 0.5, 0.2392, 0.4682]], "relaxed_in": "r²SCAN+rVV10", "starting_structure": "a calculated one from the Materials Project"}, "ground_state": {"method": "r²SCAN+rVV10", "program": "our DFT code", "energy_above_hull_meV_per_atom": 31, "magnetic_order": "none"}, "notes_on_the_results": {"notes": ["The supercell has 48 atoms, and its images lie 9.7 Å apart. In that cell, at one mean-value k-point, away from Γ, VASP relaxed six starting distortions with PBEsol, in which none bound the hole, and then the likeliest of them with r²SCAN+rVV10. In r²SCAN+rVV10, at that k-point, the undistorted cell's highest filled orbital is 34% on Se, 34% on Ge and 33% on S, counting only what lies within spheres about the atoms.", "No self-trapped hole was found. From the likeliest starting structure it spread too far to count as localised in both functionals, even when the forces that it exerts on the atoms were artificially increased. So the trapping energy is given as 0. A large polaron, wider than the cell, isn't ruled out."]}, "run_times": {"this_property": ["Our DFT code, r²SCAN single point, 2 runs (8 atoms): 10 s (60 k-points) and 10 s (210 k-points) on 4 vCPUs (Intel Xeon 6975P-C).", "Our DFT code, r²SCAN single point with band energies, 4 runs (8 atoms, 60 k-points): from 6 s (bands at 10 k-points) to 17 s (bands at 84 k-points) on 4 vCPUs, summing to 38 s.", "Our DFT code, r²SCAN DFPT Γ-point phonons, permittivity and Born charges with their ground state (8 atoms, 120 k-points, 360-point k-mesh for the density and further k-points of its own for the field's response): 1.8 min on 16 vCPUs (AMD EPYC)."]}}